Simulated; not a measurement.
{"material": "amorphous Y₀.₈Zr₀.₂O₁.₁₆N₀.₂₉ on 4H-SiC", "family": "amorphous insulators on GaN and silicon carbide", "design": {"channel": "4H-SiC", "host": "Y", "guest": "Zr", "share": 0.2, "nitrogen": 0.2}, "what": "one periodic stack of amorphous Y₀.₈Zr₀.₂O₁.₁₆N₀.₂₉ and 4H-SiC(0001), with two interfaces", "formula": "Y32Zr8C120H24N14O55Si120", "method": "Quenched from the melt with the learned potential PET-MAD, and partly relaxed in r²SCAN with the channel's inner planes held. The barriers use this stack's line-up, HSE06 edges for the channel, and dielectric-dependent PBE0 edges for the vibrating glass. The channel is two mirrored halves, whose backs are capped with hydrogen and face each other across a gap.", "check_against_measurements": {"summary": "Barriers for holes were compared with 18 photoemission values from three groups, mostly of simple oxides on GaN. A change of insulator within one group's values was 0.63 eV off, against 1.03 eV for predicting no change, but among the metal oxides alone it was hardly better than predicting no change. Barriers for electrons failed the same check (1.6 eV off, no better than no change), and oxynitrides, the interface's own dipole and the other properties are unchecked.", "properties": {"barrier for holes": {"bar": "missed, with an error in a change of 0.63 eV, where 0.5 was allowed and predicting no change gives 1.03", "least_change_taken_as_resolved": "0.65 eV"}}, "failed": {"barrier for electrons": "an error in a change of 1.63 eV, against a bar of 0.50 and 1.60 for predicting no change"}}, "known_limit": "Against 12 measured cases on GaN and SiC, ten of this method's conduction edges were within about 0.8 eV, as often high as low. MgO's was about 3 eV too low, and that of an oxide of Al and Ti 1.5 eV too high. So a change in the barrier for electrons between insulators was no better than predicting none.", "caveats": ["By our own rule, a cell is partly crystallised if its cations' strongest Bragg peak is over half a perfect crystal's. Glassy ones have 0.15 to 0.4 of it, and some lie between.", "The hybrid's gaps of these glasses can miss those of real films by about 2 eV either way. Silica's is 9.9 eV against a measured 8.9 (Afanas'ev and Stesmans, 2000), and MgO's barriers on GaN are 2.3 eV for holes and 0.1 for electrons, against a measured 1.2 and 2.8 (Supardan and colleagues, 2019)."], "quench_ps": 13.8, "partly_crystallised": false, "strongest_bragg_peak_of_the_cations": 0.272, "barriers_ev": {"electrons": -0.105, "holes": 0.96}, "r2scan_gap_at_one_k_point_ev": 0.142, "largest_force_left_ev_angstrom": 0.123, "structure_from_learned_potential": {"lattice_angstrom": [[9.228, 5.328, 0.0], [-9.228, 5.328, 0.0], [0.0, 0.0, 47.576]], "sites_fractional": [["Si", 0.9991, 0.5041, 0.5768], ["Si", 0.1577, 0.8319, 0.578], ["Si", 0.0056, 0.0109, 0.577], ["Si", 0.1678, 0.3388, 0.5749], ["Si", 0.3314, 0.6711, 0.577], ["Si", 0.3354, 0.1659, 0.5765], ["Si", 0.4973, 0.5024, 0.575], ["Si", 0.6727, 0.8379, 0.577], ["Si", 0.5008, 0.0009, 0.5768], ["Si", 0.6641, 0.3334, 0.5783], ["Si", 0.8263, 0.6612, 0.5766], ["Si", 0.8335, 0.1702, 0.5778], ["C", 0.1645, 0.6699, 0.5636], ["C", 0.3303, 0.997, 0.5638], ["C", 0.1714, 0.1722, 0.5629], ["C", 0.3325, 0.5049, 0.5625], ["C", 0.5025, 0.8352, 0.5638], ["C", 0.4992, 0.3346, 0.5633], ["C", 0.6656, 0.668, 0.5626], ["C", 0.8364, 0.0054, 0.5636], ["C", 0.6661, 0.1683, 0.5637], ["C", 0.8312, 0.4989, 0.5635], ["C", 0.9942, 0.8347, 0.5643], ["C", 0.9994, 0.3366, 0.5631], ["Si", 0.1663, 0.6675, 0.5236], ["Si", 0.3326, 0.999, 0.5237], ["Si", 0.1675, 0.1675, 0.5232], ["Si", 0.3331, 0.501, 0.523], ["Si", 0.5006, 0.8338, 0.5237], ["Si", 0.4999, 0.3332, 0.5234], ["Si", 0.6667, 0.6671, 0.5231], ["Si", 0.8337, 0.001, 0.5237], ["Si", 0.6666, 0.167, 0.5238], ["Si", 0.8328, 0.4995, 0.5235], ["Si", 0.9988, 0.8334, 0.5238], ["Si", 0.9994, 0.3338, 0.5234], ["C", 0.1667, 0.5, 0.51], ["C", 0.3333, 0.8333, 0.51], ["C", 0.1667, 1.0, 0.51], ["C", 0.3333, 0.3333, 0.51], ["C", 0.5, 0.6667, 0.51], ["C", 0.5, 0.1667, 0.51], ["C", 0.6667, 0.5, 0.51], ["C", 0.8333, 0.8333, 0.51], ["C", 0.6667, 1.0, 0.51], ["C", 0.8333, 0.3333, 0.51], ["C", 0.0, 0.6667, 0.51], ["C", 0.0, 0.1667, 0.51], ["Si", 0.1667, 0.5, 0.4702], ["Si", 0.3333, 0.8333, 0.4702], ["Si", 0.1667, 1.0, 0.4702], ["Si", 0.3333, 0.3333, 0.4702], ["Si", 0.5, 0.6667, 0.4702], ["Si", 0.5, 0.1667, 0.4702], ["Si", 0.6667, 0.5, 0.4702], ["Si", 0.8333, 0.8333, 0.4702], ["Si", 0.6667, 1.0, 0.4702], ["Si", 0.8333, 0.3333, 0.4702], ["Si", 0.0, 0.6667, 0.4702], ["Si", 0.0, 0.1667, 0.4702], ["C", 0.1667, 0.6667, 0.4569], ["C", 0.3333, 0.0, 0.4569], ["C", 0.1667, 0.1667, 0.4569], ["C", 0.3333, 0.5, 0.4569], ["C", 0.5, 0.8333, 0.4569], ["C", 0.5, 0.3333, 0.4569], ["C", 0.6667, 0.6667, 0.4569], ["C", 0.8333, 0.0, 0.4569], ["C", 0.6667, 0.1667, 0.4569], ["C", 0.8333, 0.5, 0.4569], ["C", 0.0, 0.8333, 0.4569], ["C", 0.0, 0.3333, 0.4569], ["Si", 0.1667, 0.6667, 0.4172], ["Si", 0.3333, 0.0, 0.4172], ["Si", 0.1667, 0.1667, 0.4172], ["Si", 0.3333, 0.5, 0.4172], ["Si", 0.5, 0.8333, 0.4172], ["Si", 0.5, 0.3333, 0.4172], ["Si", 0.6667, 0.6667, 0.4172], ["Si", 0.8333, 0.0, 0.4172], ["Si", 0.6667, 0.1667, 0.4172], ["Si", 0.8333, 0.5, 0.4172], ["Si", 0.0, 0.8333, 0.4172], ["Si", 0.0, 0.3333, 0.4172], ["C", 1.0, 0.5, 0.4041], ["C", 0.1667, 0.8333, 0.4041], ["C", 0.0, 0.0, 0.4041], ["C", 0.1667, 0.3333, 0.4041], ["C", 0.3333, 0.6667, 0.4041], ["C", 0.3333, 0.1667, 0.4041], ["C", 0.5, 0.5, 0.4041], ["C", 0.6667, 0.8333, 0.4041], ["C", 0.5, 1.0, 0.4041], ["C", 0.6667, 0.3333, 0.4041], ["C", 0.8333, 0.6667, 0.4041], ["C", 0.8333, 0.1667, 0.4041], ["Si", 1.0, 0.5, 0.3643], ["Si", 0.1667, 0.8333, 0.3643], ["Si", 0.0, 0.0, 0.3643], ["Si", 0.1667, 0.3333, 0.3643], ["Si", 0.3333, 0.6667, 0.3643], ["Si", 0.3333, 0.1667, 0.3643], ["Si", 0.5, 0.5, 0.3643], ["Si", 0.6667, 0.8333, 0.3643], ["Si", 0.5, 1.0, 0.3643], ["Si", 0.6667, 0.3333, 0.3643], ["Si", 0.8333, 0.6667, 0.3643], ["Si", 0.8333, 0.1667, 0.3643], ["C", 0.1667, 0.6667, 0.3511], ["C", 0.3333, 0.0, 0.3511], ["C", 0.1667, 0.1667, 0.3511], ["C", 0.3333, 0.5, 0.3511], ["C", 0.5, 0.8333, 0.3511], ["C", 0.5, 0.3333, 0.3511], ["C", 0.6667, 0.6667, 0.3511], ["C", 0.8333, 0.0, 0.3511], ["C", 0.6667, 0.1667, 0.3511], ["C", 0.8333, 0.5, 0.3511], ["C", 0.0, 0.8333, 0.3511], ["C", 0.0, 0.3333, 0.3511], ["H", 0.1667, 0.6667, 0.3286], ["H", 0.3333, 0.0, 0.3286], ["H", 0.1667, 0.1667, 0.3286], ["H", 0.3333, 0.5, 0.3286], ["H", 0.5, 0.8333, 0.3286], ["H", 0.5, 0.3333, 0.3286], ["H", 0.6667, 0.6667, 0.3286], ["H", 0.8333, 0.0, 0.3286], ["H", 0.6667, 0.1667, 0.3286], ["H", 0.8333, 0.5, 0.3286], ["H", 0.0, 0.8333, 0.3286], ["H", 0.0, 0.3333, 0.3286], ["Si", 0.9979, 0.4977, 0.0003], ["Si", 0.1703, 0.8379, 0.999], ["Si", 0.0015, 0.9974, 0.0014], ["Si", 0.1665, 0.3326, 0.0029], ["Si", 0.3307, 0.6641, 0.9986], ["Si", 0.3333, 0.1697, 0.0014], ["Si", 0.5032, 0.5029, 0.0], ["Si", 0.6729, 0.8352, 0.9995], ["Si", 0.5015, 0.0068, 0.9963], ["Si", 0.668, 0.3378, 0.9997], ["Si", 0.8415, 0.6689, 0.9989], ["Si", 0.8375, 0.1661, 0.9991], ["C", 0.1664, 0.6677, 0.0124], ["C", 0.336, 0.0026, 0.0129], ["C", 0.166, 0.1658, 0.0148], ["C", 0.3358, 0.5017, 0.0135], ["C", 0.5012, 0.8351, 0.011], ["C", 0.5014, 0.336, 0.0137], ["C", 0.6709, 0.668, 0.0127], ["C", 0.8354, 0.0008, 0.0137], ["C", 0.6697, 0.1691, 0.0119], ["C", 0.8344, 0.5003, 0.0137], ["C", 0.0042, 0.8336, 0.014], ["C", 0.9999, 0.333, 0.0139], ["Si", 0.1666, 0.6673, 0.0524], ["Si", 0.334, 0.0, 0.0525], ["Si", 0.1664, 0.1666, 0.0537], ["Si", 0.3337, 0.5004, 0.0531], ["Si", 0.5001, 0.834, 0.0516], ["Si", 0.5006, 0.334, 0.053], ["Si", 0.6675, 0.667, 0.0525], ["Si", 0.8332, 1.0, 0.053], ["Si", 0.6669, 0.1667, 0.052], ["Si", 0.8334, 0.5001, 0.0528], ["Si", 0.0009, 0.833, 0.053], ["Si", 0.9997, 0.333, 0.0533], ["C", 0.1667, 0.5, 0.066], ["C", 0.3333, 0.8333, 0.066], ["C", 0.1667, 1.0, 0.066], ["C", 0.3333, 0.3333, 0.066], ["C", 0.5, 0.6667, 0.066], ["C", 0.5, 0.1667, 0.066], ["C", 0.6667, 0.5, 0.066], ["C", 0.8333, 0.8333, 0.066], ["C", 0.6667, 1.0, 0.066], ["C", 0.8333, 0.3333, 0.066], ["C", 0.0, 0.6667, 0.066], ["C", 0.0, 0.1667, 0.066], ["Si", 0.1667, 0.5, 0.1058], ["Si", 0.3333, 0.8333, 0.1058], ["Si", 0.1667, 1.0, 0.1058], ["Si", 0.3333, 0.3333, 0.1058], ["Si", 0.5, 0.6667, 0.1058], ["Si", 0.5, 0.1667, 0.1058], ["Si", 0.6667, 0.5, 0.1058], ["Si", 0.8333, 0.8333, 0.1058], ["Si", 0.6667, 1.0, 0.1058], ["Si", 0.8333, 0.3333, 0.1058], ["Si", 0.0, 0.6667, 0.1058], ["Si", 0.0, 0.1667, 0.1058], ["C", 0.1667, 0.6667, 0.1191], ["C", 0.3333, 0.0, 0.1191], ["C", 0.1667, 0.1667, 0.1191], ["C", 0.3333, 0.5, 0.1191], ["C", 0.5, 0.8333, 0.1191], ["C", 0.5, 0.3333, 0.1191], ["C", 0.6667, 0.6667, 0.1191], ["C", 0.8333, 0.0, 0.1191], ["C", 0.6667, 0.1667, 0.1191], ["C", 0.8333, 0.5, 0.1191], ["C", 0.0, 0.8333, 0.1191], ["C", 0.0, 0.3333, 0.1191], ["Si", 0.1667, 0.6667, 0.1588], ["Si", 0.3333, 0.0, 0.1588], ["Si", 0.1667, 0.1667, 0.1588], ["Si", 0.3333, 0.5, 0.1588], ["Si", 0.5, 0.8333, 0.1588], ["Si", 0.5, 0.3333, 0.1588], ["Si", 0.6667, 0.6667, 0.1588], ["Si", 0.8333, 0.0, 0.1588], ["Si", 0.6667, 0.1667, 0.1588], ["Si", 0.8333, 0.5, 0.1588], ["Si", 0.0, 0.8333, 0.1588], ["Si", 0.0, 0.3333, 0.1588], ["C", 1.0, 0.5, 0.1719], ["C", 0.1667, 0.8333, 0.1719], ["C", 0.0, 0.0, 0.1719], ["C", 0.1667, 0.3333, 0.1719], ["C", 0.3333, 0.6667, 0.1719], ["C", 0.3333, 0.1667, 0.1719], ["C", 0.5, 0.5, 0.1719], ["C", 0.6667, 0.8333, 0.1719], ["C", 0.5, 1.0, 0.1719], ["C", 0.6667, 0.3333, 0.1719], ["C", 0.8333, 0.6667, 0.1719], ["C", 0.8333, 0.1667, 0.1719], ["Si", 1.0, 0.5, 0.2117], ["Si", 0.1667, 0.8333, 0.2117], ["Si", 0.0, 0.0, 0.2117], ["Si", 0.1667, 0.3333, 0.2117], ["Si", 0.3333, 0.6667, 0.2117], ["Si", 0.3333, 0.1667, 0.2117], ["Si", 0.5, 0.5, 0.2117], ["Si", 0.6667, 0.8333, 0.2117], ["Si", 0.5, 1.0, 0.2117], ["Si", 0.6667, 0.3333, 0.2117], ["Si", 0.8333, 0.6667, 0.2117], ["Si", 0.8333, 0.1667, 0.2117], ["C", 0.1667, 0.6667, 0.2249], ["C", 0.3333, 0.0, 0.2249], ["C", 0.1667, 0.1667, 0.2249], ["C", 0.3333, 0.5, 0.2249], ["C", 0.5, 0.8333, 0.2249], ["C", 0.5, 0.3333, 0.2249], ["C", 0.6667, 0.6667, 0.2249], ["C", 0.8333, 0.0, 0.2249], ["C", 0.6667, 0.1667, 0.2249], ["C", 0.8333, 0.5, 0.2249], ["C", 0.0, 0.8333, 0.2249], ["C", 0.0, 0.3333, 0.2249], ["H", 0.1667, 0.6667, 0.2474], ["H", 0.3333, 0.0, 0.2474], ["H", 0.1667, 0.1667, 0.2474], ["H", 0.3333, 0.5, 0.2474], ["H", 0.5, 0.8333, 0.2474], ["H", 0.5, 0.3333, 0.2474], ["H", 0.6667, 0.6667, 0.2474], ["H", 0.8333, 0.0, 0.2474], ["H", 0.6667, 0.1667, 0.2474], ["H", 0.8333, 0.5, 0.2474], ["H", 0.0, 0.8333, 0.2474], ["H", 0.0, 0.3333, 0.2474], ["O", 0.4041, 0.6956, 0.6779], ["N", 0.8412, 0.1821, 0.614], ["Y", 0.4586, 0.8782, 0.707], ["Y", 0.2304, 0.2299, 0.6404], ["O", 0.6901, 0.6824, 0.6595], ["Y", 0.8752, 0.0009, 0.9349], ["O", 0.4982, 0.5017, 0.9654], ["Zr", 0.7168, 0.5236, 0.7537], ["O", 0.9689, 0.7671, 0.6836], ["O", 0.8871, 0.0423, 0.786], ["O", 0.1808, 0.6906, 0.7933], ["Y", 0.3179, 0.9671, 0.6384], ["O", 0.2609, 0.1442, 0.731], ["O", 0.0043, 0.5081, 0.6117], ["O", 0.5542, 0.2913, 0.841], ["O", 0.5077, 0.1108, 0.8981], ["O", 0.6882, 0.8367, 0.6115], ["N", 0.6531, 0.3371, 0.6142], ["O", 0.6644, 0.3977, 0.6744], ["Y", 0.1095, 0.1302, 0.7652], ["O", 0.894, 0.5652, 0.7304], ["N", 0.2469, 0.0632, 0.7919], ["O", 0.1766, 0.85, 0.9642], ["O", 0.0742, 0.6762, 0.9119], ["O", 0.8498, 0.1647, 0.9648], ["Y", 0.5, 0.6889, 0.6368], ["O", 0.8427, 0.0409, 0.8673], ["Y", 0.4044, 0.0959, 0.7548], ["Y", 0.0815, 0.0988, 0.8721], ["Y", 0.3721, 0.2809, 0.8153], ["O", 0.4194, 0.4208, 0.6616], ["O", 0.3213, 0.1811, 0.9678], ["N", 0.6655, 0.6726, 0.7417], ["Y", 0.5883, 0.9721, 0.8778], ["O", 0.9922, 0.4763, 0.9663], ["O", 0.8903, 0.982, 0.6692], ["O", 0.4365, 0.3096, 0.9178], ["Y", 0.9015, 0.8431, 0.636], ["Y", 0.6988, 0.8944, 0.7597], ["O", 0.8699, 0.6195, 0.7865], ["O", 0.4577, 0.7578, 0.896], ["Zr", 0.0015, 0.3477, 0.6326], ["Y", 0.9715, 0.5031, 0.8734], ["O", 0.1676, 0.3462, 0.6099], ["Y", 0.8179, 0.1072, 0.8245], ["Y", 0.3413, 0.0677, 0.9321], ["O", 0.9987, 0.9124, 0.8454], ["N", 0.1098, 0.0205, 0.9151], ["Y", 0.4418, 0.297, 0.6977], ["Zr", 0.5635, 0.3279, 0.8827], ["Y", 0.343, 0.523, 0.8779], ["Zr", 0.1437, 0.5649, 0.9369], ["Zr", 0.1387, 0.9631, 0.7044], ["Zr", 0.628, 0.4793, 0.6377], ["Y", 0.1296, 0.4734, 0.8124], ["Y", 0.7742, 0.7911, 0.6997], ["Y", 0.0377, 0.7926, 0.8125], ["O", 0.1368, 0.8288, 0.6125], ["Y", 0.7969, 0.7334, 0.8684], ["N", 0.9058, 0.3458, 0.8279], ["Y", 0.6789, 0.5313, 0.9356], ["O", 0.0044, 0.9911, 0.9678], ["O", 0.5732, 0.3174, 0.7368], ["N", 0.2574, 0.0863, 0.6719], ["O", 0.3482, 0.4175, 0.7201], ["O", 0.8066, 0.6424, 0.6114], ["O", 0.5016, 0.0029, 0.6115], ["N", 0.1752, 0.4228, 0.9135], ["N", 0.257, 0.8852, 0.726], ["O", 0.1202, 0.3182, 0.6701], ["O", 0.6966, 0.9544, 0.7146], ["Y", 0.5091, 0.8298, 0.941], ["O", 0.5182, 0.7322, 0.7889], ["O", 0.3337, 0.6529, 0.7351], ["O", 0.5839, 0.983, 0.8319], ["O", 0.3319, 0.6753, 0.6112], ["O", 0.6882, 0.8426, 0.965], ["O", 0.9733, 0.9991, 0.7259], ["O", 0.5764, 0.5374, 0.8799], ["O", 0.667, 0.3508, 0.9656], ["O", 0.0892, 0.5139, 0.7051], ["O", 0.5333, 0.9814, 0.7635], ["Zr", 0.2673, 0.503, 0.6947], ["O", 0.8635, 0.2994, 0.6685], ["Y", 0.7563, 0.4389, 0.8175], ["Y", 0.4243, 0.8549, 0.7996], ["N", 0.4999, 0.0199, 0.9605], ["O", 0.4935, 0.5091, 0.6097], ["O", 0.6978, 0.0186, 0.9181], ["O", 0.0259, 0.0336, 0.6113], ["Y", 0.6626, 0.1737, 0.6414], ["Y", 0.8975, 0.519, 0.6872], ["Y", 0.9106, 0.1419, 0.6941], ["O", 0.5614, 0.4348, 0.7883], ["O", 0.4951, 0.0151, 0.671], ["O", 0.8201, 0.7674, 0.9138], ["N", 0.8597, 0.6712, 0.9639], ["N", 0.3165, 0.6442, 0.963], ["Y", 0.4274, 0.5421, 0.7603], ["O", 0.2328, 0.3595, 0.7876], ["Zr", 0.0125, 0.8043, 0.9347], ["O", 0.3357, 0.1541, 0.6112], ["Y", 0.1346, 0.6643, 0.7429], ["Y", 0.7053, 0.2128, 0.9361], ["Y", 0.2896, 0.3469, 0.9436], ["N", 0.7542, 0.4012, 0.9032], ["N", 0.8901, 0.6149, 0.8476], ["O", 0.1969, 0.5632, 0.8528], ["O", 0.2666, 0.3009, 0.8546]]}, "structure_after_r2scan": {"lattice_angstrom": [[9.228, 5.328, 0.0], [-9.228, 5.328, 0.0], [0.0, 0.0, 47.576]], "sites_fractional": [["Si", 0.9991, 0.501, 0.5765], ["Si", 0.156, 0.8285, 0.5771], ["Si", 0.0036, 0.0067, 0.5764], ["Si", 0.1669, 0.3355, 0.575], ["Si", 0.3309, 0.6696, 0.5765], ["Si", 0.3347, 0.1632, 0.5763], ["Si", 0.4963, 0.5007, 0.5748], ["Si", 0.6731, 0.8358, 0.576], ["Si", 0.5008, 0.9987, 0.576], ["Si", 0.6637, 0.3316, 0.5776], ["Si", 0.8245, 0.6572, 0.5759], ["Si", 0.8327, 0.1678, 0.5772], ["C", 0.1639, 0.6675, 0.5632], ["C", 0.3298, 0.9947, 0.5635], ["C", 0.1703, 0.1692, 0.5629], ["C", 0.3312, 0.5024, 0.5626], ["C", 0.5024, 0.8333, 0.5633], ["C", 0.498, 0.3328, 0.5632], ["C", 0.6644, 0.6653, 0.5622], ["C", 0.836, 0.0035, 0.5631], ["C", 0.6655, 0.1664, 0.5633], ["C", 0.8317, 0.4966, 0.5631], ["C", 0.9928, 0.8317, 0.5638], ["C", 0.9994, 0.3342, 0.5629], ["Si", 0.1662, 0.6669, 0.5235], ["Si", 0.3325, 0.9986, 0.5236], ["Si", 0.1675, 0.1671, 0.5232], ["Si", 0.3328, 0.5006, 0.523], ["Si", 0.5007, 0.8333, 0.5235], ["Si", 0.4996, 0.333, 0.5234], ["Si", 0.6664, 0.6665, 0.523], ["Si", 0.8338, 0.0009, 0.5234], ["Si", 0.6667, 0.1669, 0.5236], ["Si", 0.833, 0.499, 0.5234], ["Si", 0.9983, 0.8328, 0.5236], ["Si", 0.9996, 0.3334, 0.5233], ["C", 0.1667, 0.5, 0.51], ["C", 0.3333, 0.8333, 0.51], ["C", 0.1667, 1.0, 0.51], ["C", 0.3333, 0.3333, 0.51], ["C", 0.5, 0.6667, 0.51], ["C", 0.5, 0.1667, 0.51], ["C", 0.6667, 0.5, 0.51], ["C", 0.8333, 0.8333, 0.51], ["C", 0.6667, 1.0, 0.51], ["C", 0.8333, 0.3333, 0.51], ["C", 0.0, 0.6667, 0.51], ["C", 0.0, 0.1667, 0.51], ["Si", 0.1667, 0.5, 0.4702], ["Si", 0.3333, 0.8333, 0.4702], ["Si", 0.1667, 1.0, 0.4702], ["Si", 0.3333, 0.3333, 0.4702], ["Si", 0.5, 0.6667, 0.4702], ["Si", 0.5, 0.1667, 0.4702], ["Si", 0.6667, 0.5, 0.4702], ["Si", 0.8333, 0.8333, 0.4702], ["Si", 0.6667, 1.0, 0.4702], ["Si", 0.8333, 0.3333, 0.4702], ["Si", 0.0, 0.6667, 0.4702], ["Si", 0.0, 0.1667, 0.4702], ["C", 0.1667, 0.6667, 0.4569], ["C", 0.3333, 0.0, 0.4569], ["C", 0.1667, 0.1667, 0.4569], ["C", 0.3333, 0.5, 0.4569], ["C", 0.5, 0.8333, 0.4569], ["C", 0.5, 0.3333, 0.4569], ["C", 0.6667, 0.6667, 0.4569], ["C", 0.8333, 0.0, 0.4569], ["C", 0.6667, 0.1667, 0.4569], ["C", 0.8333, 0.5, 0.4569], ["C", 0.0, 0.8333, 0.4569], ["C", 0.0, 0.3333, 0.4569], ["Si", 0.1667, 0.6667, 0.4172], ["Si", 0.3333, 0.0, 0.4172], ["Si", 0.1667, 0.1667, 0.4172], ["Si", 0.3333, 0.5, 0.4172], ["Si", 0.5, 0.8333, 0.4172], ["Si", 0.5, 0.3333, 0.4172], ["Si", 0.6667, 0.6667, 0.4172], ["Si", 0.8333, 0.0, 0.4172], ["Si", 0.6667, 0.1667, 0.4172], ["Si", 0.8333, 0.5, 0.4172], ["Si", 0.0, 0.8333, 0.4172], ["Si", 0.0, 0.3333, 0.4172], ["C", 1.0, 0.5, 0.4041], ["C", 0.1667, 0.8333, 0.4041], ["C", 0.0, 0.0, 0.4041], ["C", 0.1667, 0.3333, 0.4041], ["C", 0.3333, 0.6667, 0.4041], ["C", 0.3333, 0.1667, 0.4041], ["C", 0.5, 0.5, 0.4041], ["C", 0.6667, 0.8333, 0.4041], ["C", 0.5, 1.0, 0.4041], ["C", 0.6667, 0.3333, 0.4041], ["C", 0.8333, 0.6667, 0.4041], ["C", 0.8333, 0.1667, 0.4041], ["Si", 1.0, 0.5, 0.3643], ["Si", 0.1667, 0.8333, 0.3643], ["Si", 0.0, 0.0, 0.3643], ["Si", 0.1667, 0.3333, 0.3643], ["Si", 0.3333, 0.6667, 0.3643], ["Si", 0.3333, 0.1667, 0.3643], ["Si", 0.5, 0.5, 0.3643], ["Si", 0.6667, 0.8333, 0.3643], ["Si", 0.5, 1.0, 0.3643], ["Si", 0.6667, 0.3333, 0.3643], ["Si", 0.8333, 0.6667, 0.3643], ["Si", 0.8333, 0.1667, 0.3643], ["C", 0.1667, 0.6667, 0.3511], ["C", 0.3333, 0.0, 0.3511], ["C", 0.1667, 0.1667, 0.3511], ["C", 0.3333, 0.5, 0.3511], ["C", 0.5, 0.8333, 0.3511], ["C", 0.5, 0.3333, 0.3511], ["C", 0.6667, 0.6667, 0.3511], ["C", 0.8333, 0.0, 0.3511], ["C", 0.6667, 0.1667, 0.3511], ["C", 0.8333, 0.5, 0.3511], ["C", 0.0, 0.8333, 0.3511], ["C", 0.0, 0.3333, 0.3511], ["H", 0.1667, 0.6667, 0.3286], ["H", 0.3333, 0.0, 0.3286], ["H", 0.1667, 0.1667, 0.3286], ["H", 0.3333, 0.5, 0.3286], ["H", 0.5, 0.8333, 0.3286], ["H", 0.5, 0.3333, 0.3286], ["H", 0.6667, 0.6667, 0.3286], ["H", 0.8333, 0.0, 0.3286], ["H", 0.6667, 0.1667, 0.3286], ["H", 0.8333, 0.5, 0.3286], ["H", 0.0, 0.8333, 0.3286], ["H", 0.0, 0.3333, 0.3286], ["Si", 0.9967, 0.4974, 0.9998], ["Si", 0.1686, 0.8367, 0.9982], ["Si", 0.9998, 0.9971, 0.001], ["Si", 0.1654, 0.3324, 0.009], ["Si", 0.3284, 0.6613, 0.9979], ["Si", 0.3346, 0.1693, 0.0012], ["Si", 0.5059, 0.5017, 0.0001], ["Si", 0.6712, 0.8325, 0.9994], ["Si", 0.4997, 0.0044, 0.9959], ["Si", 0.6679, 0.3356, 0.9995], ["Si", 0.841, 0.6684, 0.9984], ["Si", 0.8349, 0.1623, 0.9987], ["C", 0.1654, 0.6666, 0.0118], ["C", 0.3344, 0.0014, 0.0123], ["C", 0.166, 0.1656, 0.0145], ["C", 0.3358, 0.4998, 0.0131], ["C", 0.4993, 0.8324, 0.0104], ["C", 0.5016, 0.3345, 0.0136], ["C", 0.6706, 0.6671, 0.0127], ["C", 0.834, 0.9989, 0.0135], ["C", 0.6688, 0.1671, 0.0115], ["C", 0.8339, 0.4994, 0.0132], ["C", 0.0039, 0.834, 0.0134], ["C", 0.9979, 0.3315, 0.0136], ["Si", 0.1663, 0.6677, 0.0521], ["Si", 0.334, 0.9998, 0.0522], ["Si", 0.1663, 0.1656, 0.0543], ["Si", 0.3346, 0.5008, 0.0538], ["Si", 0.4996, 0.8338, 0.0515], ["Si", 0.5013, 0.3337, 0.053], ["Si", 0.668, 0.6667, 0.0525], ["Si", 0.8324, 0.9991, 0.0529], ["Si", 0.6665, 0.1659, 0.0519], ["Si", 0.8334, 0.5004, 0.0526], ["Si", 0.0003, 0.8326, 0.0527], ["Si", 0.9983, 0.3326, 0.0539], ["C", 0.1667, 0.5, 0.066], ["C", 0.3333, 0.8333, 0.066], ["C", 0.1667, 1.0, 0.066], ["C", 0.3333, 0.3333, 0.066], ["C", 0.5, 0.6667, 0.066], ["C", 0.5, 0.1667, 0.066], ["C", 0.6667, 0.5, 0.066], ["C", 0.8333, 0.8333, 0.066], ["C", 0.6667, 1.0, 0.066], ["C", 0.8333, 0.3333, 0.066], ["C", 0.0, 0.6667, 0.066], ["C", 0.0, 0.1667, 0.066], ["Si", 0.1667, 0.5, 0.1058], ["Si", 0.3333, 0.8333, 0.1058], ["Si", 0.1667, 1.0, 0.1058], ["Si", 0.3333, 0.3333, 0.1058], ["Si", 0.5, 0.6667, 0.1058], ["Si", 0.5, 0.1667, 0.1058], ["Si", 0.6667, 0.5, 0.1058], ["Si", 0.8333, 0.8333, 0.1058], ["Si", 0.6667, 1.0, 0.1058], ["Si", 0.8333, 0.3333, 0.1058], ["Si", 0.0, 0.6667, 0.1058], ["Si", 0.0, 0.1667, 0.1058], ["C", 0.1667, 0.6667, 0.1191], ["C", 0.3333, 0.0, 0.1191], ["C", 0.1667, 0.1667, 0.1191], ["C", 0.3333, 0.5, 0.1191], ["C", 0.5, 0.8333, 0.1191], ["C", 0.5, 0.3333, 0.1191], ["C", 0.6667, 0.6667, 0.1191], ["C", 0.8333, 0.0, 0.1191], ["C", 0.6667, 0.1667, 0.1191], ["C", 0.8333, 0.5, 0.1191], ["C", 0.0, 0.8333, 0.1191], ["C", 0.0, 0.3333, 0.1191], ["Si", 0.1667, 0.6667, 0.1588], ["Si", 0.3333, 0.0, 0.1588], ["Si", 0.1667, 0.1667, 0.1588], ["Si", 0.3333, 0.5, 0.1588], ["Si", 0.5, 0.8333, 0.1588], ["Si", 0.5, 0.3333, 0.1588], ["Si", 0.6667, 0.6667, 0.1588], ["Si", 0.8333, 0.0, 0.1588], ["Si", 0.6667, 0.1667, 0.1588], ["Si", 0.8333, 0.5, 0.1588], ["Si", 0.0, 0.8333, 0.1588], ["Si", 0.0, 0.3333, 0.1588], ["C", 1.0, 0.5, 0.1719], ["C", 0.1667, 0.8333, 0.1719], ["C", 0.0, 0.0, 0.1719], ["C", 0.1667, 0.3333, 0.1719], ["C", 0.3333, 0.6667, 0.1719], ["C", 0.3333, 0.1667, 0.1719], ["C", 0.5, 0.5, 0.1719], ["C", 0.6667, 0.8333, 0.1719], ["C", 0.5, 1.0, 0.1719], ["C", 0.6667, 0.3333, 0.1719], ["C", 0.8333, 0.6667, 0.1719], ["C", 0.8333, 0.1667, 0.1719], ["Si", 1.0, 0.5, 0.2117], ["Si", 0.1667, 0.8333, 0.2117], ["Si", 0.0, 0.0, 0.2117], ["Si", 0.1667, 0.3333, 0.2117], ["Si", 0.3333, 0.6667, 0.2117], ["Si", 0.3333, 0.1667, 0.2117], ["Si", 0.5, 0.5, 0.2117], ["Si", 0.6667, 0.8333, 0.2117], ["Si", 0.5, 1.0, 0.2117], ["Si", 0.6667, 0.3333, 0.2117], ["Si", 0.8333, 0.6667, 0.2117], ["Si", 0.8333, 0.1667, 0.2117], ["C", 0.1667, 0.6667, 0.2249], ["C", 0.3333, 0.0, 0.2249], ["C", 0.1667, 0.1667, 0.2249], ["C", 0.3333, 0.5, 0.2249], ["C", 0.5, 0.8333, 0.2249], ["C", 0.5, 0.3333, 0.2249], ["C", 0.6667, 0.6667, 0.2249], ["C", 0.8333, 0.0, 0.2249], ["C", 0.6667, 0.1667, 0.2249], ["C", 0.8333, 0.5, 0.2249], ["C", 0.0, 0.8333, 0.2249], ["C", 0.0, 0.3333, 0.2249], ["H", 0.1667, 0.6667, 0.2474], ["H", 0.3333, 0.0, 0.2474], ["H", 0.1667, 0.1667, 0.2474], ["H", 0.3333, 0.5, 0.2474], ["H", 0.5, 0.8333, 0.2474], ["H", 0.5, 0.3333, 0.2474], ["H", 0.6667, 0.6667, 0.2474], ["H", 0.8333, 0.0, 0.2474], ["H", 0.6667, 0.1667, 0.2474], ["H", 0.8333, 0.5, 0.2474], ["H", 0.0, 0.8333, 0.2474], ["H", 0.0, 0.3333, 0.2474], ["O", 0.4061, 0.6766, 0.6768], ["N", 0.8401, 0.179, 0.6134], ["Y", 0.4547, 0.8556, 0.7054], ["Y", 0.2138, 0.205, 0.6398], ["O", 0.6857, 0.6687, 0.6582], ["Y", 0.8676, 0.984, 0.9349], ["O", 0.5019, 0.5009, 0.9654], ["Zr", 0.7086, 0.4914, 0.7536], ["O", 0.9599, 0.7418, 0.6847], ["O", 0.8757, 0.0177, 0.7848], ["O", 0.1735, 0.6558, 0.7927], ["Y", 0.3166, 0.9511, 0.637], ["O", 0.2559, 0.1169, 0.7309], ["O", 0.0043, 0.5003, 0.6113], ["O", 0.5436, 0.2695, 0.8417], ["O", 0.498, 0.1016, 0.8983], ["O", 0.6926, 0.8353, 0.6103], ["N", 0.6514, 0.3318, 0.6134], ["O", 0.6544, 0.375, 0.6731], ["Y", 0.1022, 0.1012, 0.7646], ["O", 0.8879, 0.5206, 0.7321], ["N", 0.24, 0.036, 0.7911], ["O", 0.1748, 0.8467, 0.963], ["O", 0.0724, 0.664, 0.9104], ["O", 0.847, 0.159, 0.9644], ["Y", 0.5053, 0.6953, 0.6352], ["O", 0.8231, 0.9898, 0.8656], ["Y", 0.3989, 0.0689, 0.7547], ["Y", 0.0706, 0.0738, 0.8706], ["Y", 0.3609, 0.2531, 0.8147], ["O", 0.4062, 0.3967, 0.6619], ["O", 0.3194, 0.1827, 0.9675], ["N", 0.6567, 0.6379, 0.7397], ["Y", 0.5755, 0.9551, 0.8778], ["O", 0.9883, 0.4707, 0.9657], ["O", 0.8834, 0.9628, 0.6684], ["O", 0.4242, 0.3097, 0.9162], ["Y", 0.9029, 0.8298, 0.6351], ["Y", 0.6888, 0.8648, 0.7589], ["O", 0.8586, 0.5945, 0.7868], ["O", 0.4444, 0.7433, 0.8969], ["Zr", 0.9992, 0.3397, 0.6328], ["Y", 0.9658, 0.4906, 0.8736], ["O", 0.1653, 0.3381, 0.61], ["Y", 0.8047, 0.075, 0.8236], ["Y", 0.3364, 0.063, 0.9325], ["O", 0.999, 0.8927, 0.8436], ["N", 0.1039, 0.9989, 0.9131], ["Y", 0.4323, 0.2709, 0.6971], ["Zr", 0.559, 0.3203, 0.8826], ["Y", 0.3336, 0.503, 0.878], ["Zr", 0.1405, 0.5548, 0.9365], ["Zr", 0.1327, 0.9384, 0.7042], ["Zr", 0.6173, 0.4663, 0.6375], ["Y", 0.1231, 0.4399, 0.8136], ["Y", 0.7681, 0.7703, 0.6987], ["Y", 0.031, 0.7607, 0.8122], ["O", 0.1321, 0.8222, 0.6116], ["Y", 0.7887, 0.7232, 0.8666], ["N", 0.8951, 0.3157, 0.8276], ["Y", 0.6805, 0.5246, 0.9363], ["O", 0.0103, 0.0027, 0.9673], ["O", 0.5675, 0.2879, 0.7355], ["N", 0.2458, 0.0597, 0.6711], ["O", 0.3308, 0.3841, 0.7197], ["O", 0.8016, 0.6343, 0.6104], ["O", 0.5033, 0.9997, 0.6107], ["N", 0.1679, 0.4098, 0.9141], ["N", 0.2535, 0.8602, 0.725], ["O", 0.1113, 0.2959, 0.6697], ["O", 0.6895, 0.9285, 0.7142], ["Y", 0.5039, 0.8227, 0.9413], ["O", 0.5134, 0.7022, 0.788], ["O", 0.3346, 0.6291, 0.7337], ["O", 0.5722, 0.9534, 0.8318], ["O", 0.3329, 0.6776, 0.6106], ["O", 0.6847, 0.8366, 0.9647], ["O", 0.9675, 0.9755, 0.725], ["O", 0.5661, 0.5254, 0.8752], ["O", 0.6643, 0.3445, 0.9652], ["O", 0.096, 0.5085, 0.7011], ["O", 0.5274, 0.9526, 0.7642], ["Zr", 0.2688, 0.4812, 0.6926], ["O", 0.8586, 0.2828, 0.6688], ["Y", 0.7472, 0.4132, 0.8179], ["Y", 0.4151, 0.8204, 0.7995], ["N", 0.4967, 0.0143, 0.9598], ["O", 0.4921, 0.5087, 0.6096], ["O", 0.695, 0.0097, 0.917], ["O", 0.0225, 0.024, 0.6108], ["Y", 0.6598, 0.1693, 0.6412], ["Y", 0.8883, 0.4951, 0.688], ["Y", 0.9051, 0.1222, 0.6936], ["O", 0.5523, 0.3967, 0.7877], ["O", 0.4934, 0.9935, 0.6695], ["O", 0.8147, 0.749, 0.9121], ["N", 0.8585, 0.6715, 0.9633], ["N", 0.3141, 0.6308, 0.9624], ["Y", 0.4179, 0.5109, 0.7588], ["O", 0.2262, 0.3314, 0.7864], ["Zr", 0.0112, 0.7925, 0.9326], ["O", 0.3345, 0.1476, 0.611], ["Y", 0.1346, 0.6372, 0.7413], ["Y", 0.7016, 0.2028, 0.9362], ["Y", 0.2938, 0.3496, 0.9446], ["N", 0.7495, 0.3909, 0.9028], ["N", 0.8823, 0.5947, 0.8469], ["O", 0.1916, 0.547, 0.8527], ["O", 0.2426, 0.2823, 0.8517]]}, "definitions": "The barrier for holes is the channel's valence edge less the insulator's, and that for electrons is the insulator's conduction edge less the channel's. By our own rule, the glass's valence edge passes over one filled level for every 20 anions, which in oxides usually puts it 0.2 to 0.7 eV under the highest, and with nitrogen can put it further. Its conduction edge passes over up to as many empty levels that are spread over fewer than ten atoms.", "run_times": ["r²SCAN and HSE06 on the channel's crystal (8 atoms): 8 s on 16 vCPUs (Intel Xeon).", "melt, quench and vibrations of the glass with PET-MAD, 6 runs (98 atoms): 1,208 to 3,097 s each on 4 vCPUs (AMD EPYC).", "r²SCAN relaxation of the glass in the DFT code, 6 runs (98 atoms): 235 to 694 s each on 16 vCPUs (Intel Xeon).", "levels of the glass in the DFT code, once with HSE06 and twice with dielectric-dependent PBE0, 6 runs (98 atoms): 285 to 454 s each on 16 vCPUs (AMD EPYC, Intel Xeon).", "melt and quench of the insulator on the channel with PET-MAD, 10 runs (277 atoms): 900 to 1,096 s each on 16 vCPUs (AMD EPYC, Intel Xeon).", "r²SCAN relaxation of the stack in the DFT code, 10 runs (373 atoms): 287 to 965 s each on 16 vCPUs (Intel Xeon)."]}